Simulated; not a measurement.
{"material": "amorphous Si₆₀Al₂₄Zn₁₆ oxide", "family": "silicate glasses and oxynitrides", "design": {"base": "Si", "second": "Al", "second_percent": 24, "third": "Zn", "third_percent": 16, "fourth": null, "fourth_percent": 0, "nitrogen": 0}, "nominal_atomic_percent": {"Al": 8.82, "O": 63.24, "Si": 22.06, "Zn": 5.88}, "method": "One cell of this glass, which learned potentials quenched from the melt and DFT then relaxed. One cell's values scatter about the glass's. Springs kept the hot anions from pairing. So fast a quench leaves more disorder than a real glass has, and the composition may really crystallise or unmix. VASP then calculated the cells in r²SCAN+rVV10 at one k-point, without spin. A cell counts as relaxed if no force is over 0.15 eV/Å. A learned potential proposes how the ions follow a strain or a field, and directions in which it slides are pinned. That can leave one cell's modulus a fifth too high. The moduli are Voigt's averages, an upper bound. Neighbours are counted within 1.32 times the cation's usual distance to its three nearest anions, and their means are over the cations. The mean bond length averages each kind of bond's median. The formation energy is from the elements' crystals and molecules, whose runs had their own cutoff and k-meshes, with no correction. The electrons' responses are plain r²SCAN's. The spectrum is of independent electrons on a finer mesh, with the empty bands raised by HSE06's shift. Tauc's line is fitted where α is 30,000 to 200,000 per cm, and no gap is given where it ends well below the cells' lowest transitions. The index is at 633 nm, from ε∞ in a finite field, with that spectrum's dispersion.", "check_against_measurements": {"summary": "Against measurements on dense films and bulk glasses of oxides and oxynitrides, this method's mean error, and its root-mean-square error in a change, were: density 1% low and 5% (45 cases); Young's modulus 18% low and 21% (29 cases); index 1% high and 3% (34 cases); dielectric constant κ 3% low and 37% (76 cases); Tauc gap 13% low and 23% (31 cases, and 1 with no value). Over amorphous materials of all sorts, they were 1% high and 2% for 50 bond lengths, and 1% high and 13% for 53 coordination numbers. No formation energy or thermal conductivity was compared.", "properties": {"density": {"bar": "met", "least_change_taken_as_resolved": "12%"}, "Young's modulus": {"bar": "missed, with an error in a change of 21% (23% among films), against a bar of 11% and 64% for predicting no change", "least_change_taken_as_resolved": "26%"}, "refractive index": {"bar": "missed, with an error in a change of 4.1% among films, against a bar of 3.5% and 19% for predicting no change", "least_change_taken_as_resolved": "7%"}, "dielectric constant κ": {"bar": "missed, with an error in a change of 37% (45% among films), against a bar of 15% and 90% for predicting no change", "least_change_taken_as_resolved": "45%"}, "Tauc gap": {"bar": "missed, with an error in a change of 23%, against a bar of 9% and 39% for predicting no change", "least_change_taken_as_resolved": "26%"}, "mean bond length": {"bar": "missed, with an error in a change of 2.7% among films, against a bar of 2% and 22% for predicting no change", "least_change_taken_as_resolved": "4%"}, "mean coordination number": {"bar": "missed, with an error in a change of 13% (15% among films), against a bar of 10% and 69% for predicting no change", "least_change_taken_as_resolved": "17%"}}}, "atoms_in_the_cell": {"Al": 8, "O": 62, "Si": 22, "Zn": 6}, "density_g_per_cm3": 2.833, "youngs_modulus_gpa": 65.809, "mean_coordination": 4.139, "mean_bond_length_angstrom": 1.729, "formation_energy_ev_per_atom": -2.812, "bulk_modulus_gpa": 51.526, "shear_modulus_gpa": 25.564, "failures": [], "structure_from_the_learned_potential": {"cubic_cell_side_angstrom": 10.945, "positions_angstrom": {"Al": [[10.941, 7.889, 7.442], [7.317, 1.113, 5.141], [7.539, 6.998, 3.307], [5.656, 9.695, 6.986], [3.552, 2.172, 3.288], [10.532, 3.897, 0.263], [8.265, 8.242, 5.87], [3.968, 1.03, 8.573]], "O": [[9.272, 7.104, 7.0], [8.402, 6.956, 10.832], [8.766, 5.989, 2.343], [0.682, 4.18, 9.836], [8.987, 10.195, 10.067], [6.85, 3.891, 8.952], [1.834, 1.844, 3.261], [9.517, 4.818, 8.356], [4.107, 6.955, 4.122], [8.518, 0.861, 1.191], [6.766, 0.657, 3.539], [4.011, 9.576, 10.668], [4.115, 4.331, 10.753], [5.986, 10.839, 5.693], [1.571, 8.451, 0.016], [0.208, 2.867, 5.055], [7.963, 1.694, 9.727], [10.062, 1.817, 3.04], [3.44, 6.866, 10.502], [6.302, 8.409, 10.143], [7.229, 8.957, 7.21], [0.151, 10.172, 4.75], [4.076, 0.554, 3.757], [4.252, 2.387, 1.692], [9.598, 9.416, 6.665], [2.258, 8.864, 3.944], [0.161, 0.533, 7.129], [0.516, 4.053, 2.625], [3.103, 4.333, 3.052], [3.607, 8.193, 1.814], [10.757, 10.619, 1.681], [5.31, 9.203, 3.793], [10.694, 5.718, 0.577], [1.208, 5.25, 4.8], [5.184, 10.412, 8.565], [10.758, 2.194, 0.575], [6.702, 2.495, 5.948], [2.183, 10.034, 6.431], [5.031, 4.22, 6.912], [6.451, 10.838, 10.867], [8.934, 0.723, 5.53], [6.998, 7.97, 1.878], [8.795, 8.226, 4.148], [7.275, 5.53, 7.053], [4.458, 3.044, 4.665], [4.496, 1.856, 9.986], [6.494, 5.424, 3.185], [8.699, 3.952, 0.115], [6.377, 3.164, 0.449], [5.939, 6.113, 0.354], [4.327, 1.717, 7.049], [1.814, 6.557, 2.682], [0.533, 6.525, 8.58], [6.716, 7.364, 4.971], [2.375, 0.359, 8.722], [10.152, 8.135, 1.433], [9.625, 4.868, 5.76], [0.577, 9.255, 8.468], [0.849, 7.857, 5.944], [0.861, 4.285, 7.18], [4.676, 8.45, 6.288], [5.204, 5.911, 8.812]], "Si": [[1.694, 5.037, 3.26], [8.869, 5.509, 7.042], [4.665, 5.773, 10.329], [3.148, 8.344, 0.289], [9.507, 6.71, 1.103], [7.539, 3.182, 10.209], [0.233, 4.33, 5.693], [6.076, 4.872, 7.923], [5.118, 2.774, 6.134], [7.985, 0.391, 10.712], [4.706, 2.851, 0.272], [1.366, 10.536, 7.774], [5.198, 7.982, 4.856], [6.919, 7.448, 0.38], [10.078, 1.139, 1.572], [2.933, 7.639, 3.158], [5.49, 9.815, 10.091], [10.17, 10.819, 5.983], [0.206, 4.898, 8.507], [0.47, 2.58, 3.479], [1.429, 9.187, 5.276], [5.449, 10.803, 4.043]], "Zn": [[7.268, 4.593, 1.688], [4.831, 4.802, 3.755], [9.995, 9.272, 3.041], [10.829, 9.477, 0.119], [1.129, 6.625, 10.469], [8.553, 9.613, 8.369]]}}, "structure_relaxed_by_dft": {"cubic_cell_side_angstrom": 10.914, "positions_angstrom": {"Al": [[0.002, 7.854, 7.436], [7.288, 1.113, 5.115], [7.526, 6.979, 3.301], [5.63, 9.666, 6.965], [3.527, 2.157, 3.272], [10.535, 3.878, 0.294], [8.239, 8.221, 5.86], [3.951, 1.027, 8.55]], "O": [[9.249, 7.09, 6.999], [8.387, 6.925, 10.795], [8.756, 5.968, 2.349], [0.699, 4.145, 9.817], [8.976, 10.159, 10.044], [6.83, 3.88, 8.926], [1.813, 1.821, 3.234], [9.491, 4.789, 8.334], [4.09, 6.917, 4.106], [8.488, 0.855, 1.198], [6.748, 0.639, 3.515], [4.002, 9.564, 10.638], [4.103, 4.317, 10.725], [5.97, 10.806, 5.672], [1.561, 8.455, 0.026], [0.218, 2.861, 5.044], [7.959, 1.689, 9.688], [10.006, 1.814, 3.047], [3.42, 6.853, 10.476], [6.294, 8.393, 10.102], [7.2, 8.931, 7.194], [0.154, 10.157, 4.736], [4.05, 0.542, 3.758], [4.246, 2.366, 1.69], [9.559, 9.4, 6.64], [2.263, 8.843, 3.938], [0.15, 0.542, 7.12], [0.493, 4.034, 2.596], [3.078, 4.313, 3.004], [3.613, 8.175, 1.809], [10.731, 10.581, 1.705], [5.297, 9.161, 3.78], [10.683, 5.699, 0.581], [1.205, 5.244, 4.764], [5.161, 10.393, 8.533], [10.737, 2.17, 0.581], [6.667, 2.5, 5.909], [2.177, 10.013, 6.428], [4.996, 4.211, 6.895], [6.436, 10.819, 10.832], [8.903, 0.741, 5.509], [6.992, 7.957, 1.873], [8.772, 8.197, 4.144], [7.251, 5.518, 7.026], [4.416, 3.038, 4.64], [4.507, 1.848, 9.949], [6.479, 5.401, 3.181], [8.695, 3.935, 0.128], [6.368, 3.155, 0.452], [5.916, 6.109, 0.361], [4.3, 1.708, 7.021], [1.801, 6.549, 2.647], [0.528, 6.504, 8.571], [6.698, 7.333, 4.966], [2.359, 0.366, 8.721], [10.126, 8.117, 1.429], [9.604, 4.87, 5.735], [0.557, 9.231, 8.457], [0.843, 7.838, 5.929], [0.874, 4.282, 7.157], [4.646, 8.423, 6.272], [5.186, 5.907, 8.786]], "Si": [[1.675, 5.027, 3.22], [8.845, 5.494, 7.025], [4.648, 5.761, 10.304], [3.135, 8.336, 0.29], [9.494, 6.687, 1.103], [7.532, 3.175, 10.18], [0.242, 4.328, 5.674], [6.053, 4.861, 7.897], [5.081, 2.772, 6.106], [7.973, 0.392, 10.68], [4.702, 2.839, 0.271], [1.35, 10.515, 7.771], [5.179, 7.943, 4.845], [6.907, 7.432, 0.374], [10.048, 1.127, 1.583], [2.926, 7.617, 3.144], [5.477, 9.798, 10.056], [10.134, 10.801, 5.966], [0.213, 4.871, 8.496], [0.456, 2.565, 3.468], [1.427, 9.169, 5.264], [5.427, 10.761, 4.023]], "Zn": [[7.293, 4.566, 1.697], [4.806, 4.782, 3.704], [9.971, 9.244, 3.039], [10.788, 9.465, 0.109], [1.145, 6.614, 10.449], [8.539, 9.578, 8.345]]}}, "run_times": ["melt and quench on the learned potential PET-MAD-S 1.6 (with VASP's single points, to correct its pressure), 6 runs (98 to 103 atoms): 5,290 to 5,761 s each on 4 vCPUs (AMD EPYC).", "r²SCAN+rVV10 relaxation in VASP, 6 runs (98 to 103 atoms): 336 to 1,066 s each on 16 vCPUs (AMD EPYC, Intel Xeon).", "r²SCAN response to a field in VASP, 4 runs (98 to 103 atoms): 675 to 1,309 s each on 16 vCPUs (AMD EPYC, Intel Xeon).", "r²SCAN+rVV10 force constants in VASP, 4 runs (98 to 103 atoms): 720 to 1,454 s each on 16 vCPUs (AMD EPYC).", "r²SCAN+rVV10 elastic constants in VASP, 6 runs (98 to 103 atoms): 1,340 to 2,413 s each on 16 vCPUs (AMD EPYC, Intel Xeon).", "HSE06 levels in VASP, 4 runs (98 to 103 atoms): 112 to 135 s each on 16 vCPUs (AMD EPYC, Intel Xeon).", "r²SCAN optical spectrum in VASP, 4 runs (98 to 103 atoms): 393 to 940 s each on 16 vCPUs (AMD EPYC, Intel Xeon)."]}